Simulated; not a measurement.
{"formula": "SrCrVO5", "space_group": "C2/c", "property": "Bader charges", "method": {"name": "r²SCAN+U (U = 1 eV on Cr and 1 eV on V), with Bader's analysis of the density", "program": "our DFT code", "known_error": "In our tests on over 100 crystals, our DFT code's and VASP's mean charges of an element differed by 0.01 e in the median, and by about 0.3 e at most, in perchlorates, where our DFT code's match a calculation with all the electrons."}, "notes": ["Sites are numbered by element in the order of the structure's list, and are given only where an element's atoms differ by 0.05 e or more.", "A Bader charge is not an oxidation state: in a salt it's usually smaller, and in an alloy it also counts how the atoms share the space.", "Our own script averages the atoms' charges, and gives any maximum of the density on a bond between two like atoms of a non-metal or metalloid to those atoms.", "The remaining notes are on the crystal's structure and ground state.", "In our tests on oxides, the gap in r²SCAN with a U missed measured ones by 0.5 eV on average, and was about as often too wide as too narrow.", "r²SCAN+U can choose the wrong magnetic order, or give one to a crystal that really has none."], "structure": {"cell": {"a": 6.864, "b": 9.081, "c": 7.202, "beta": 113.58}, "sites": [["Sr", "4e", 0, 0.3234, 0.25], ["Cr", "4a", 0, 0, 0], ["V", "4e", 0, 0.6861, 0.25], ["O", "4e", 0, 0.0634, 0.25], ["O", "8f", 0.0989, 0.2064, 0.61], ["O", "8f", 0.1901, 0.4283, 0.9108]], "relaxed_in": "r²SCAN+U (U = 1 eV on Cr and 1 eV on V)", "starting_structure": "a calculated one from the Alexandria database"}, "values": {"mean_charges_e": {"Sr": 1.65, "Cr": 1.92, "V": 2.27, "O": -1.17}, "charges_of_unlike_sites_e": {"O1": -1.26, "O2": -1.17, "O3": -1.12}, "mean_basin_volumes_Å3": {"Sr": 16.5, "Cr": 7.8, "V": 7.4, "O": 14.2}}, "ground_state": {"method": "r²SCAN+U", "program": "our DFT code", "energy_above_hull_meV_per_atom": 76, "magnetic_order": "antiferromagnetic"}, "run_times": {"this_property": ["Our DFT code, r²SCAN+U single point with Bader charges (16 atoms, 192 k-points, spin-polarised): 52 s on 16 vCPUs (AMD EPYC)."]}}